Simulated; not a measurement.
{"formula": "C14H16N2O4", "space_group": "Pc", "property": "refractive index and optical absorption", "method": {"name": "r²SCAN+rVV10 by independent particles, moved to HSE06's gap, without excitons, local fields, phonons or spin–orbit coupling", "program": "dft", "known_error": "In our tests on three crystals of molecules or rare-gas atoms the refractive index was 6 to 9% too high, partly because their relaxed cells are denser than the measured ones."}, "notes": ["Local fields, which are strong in a molecule or a molecular ion, would lower the index most along its bonds, and can halve the birefringence, though they hardly changed a carbonate's.", "The onsets rest on HSE06's gap, which is too narrow in such crystals, and leave out excitons, which lower a real edge and so take back much of that error, or reverse it. In our two tests, that gap lay 0.3 and 0.4 eV above the measured edge of absorption.", "Coordinates of k are in the reciprocal axes of the conventional cell.", "The remaining notes are on the crystal's structure and ground state.", "In a crystal of molecules, the gap in r²SCAN+rVV10 was typically 35 to 45% narrower than by G₀W₀ in our tests."], "caution": "The crystal's structure or ground state is in some doubt; see the notes after the results.", "structure": {"cell": {"a": 3.651, "b": 8.222, "c": 21.582, "beta": 97.15}, "sites": [["C", "2a", 0, -0.008, 0], ["C", "2a", 0.0396, 0.1587, 0.9901], ["C", "2a", 0.0773, 0.3643, 0.146], ["C", "2a", 0.0453, 0.1149, 0.4519], ["C", "2a", 0.1085, 0.244, 0.1021], ["C", "2a", 0.1242, 0.2097, 0.9317], ["C", "2a", 0.165, 0.094, 0.8866], ["C", "2a", 0.4355, 0.405, 0.3418], ["C", "2a", 0.5825, 0.4745, 0.7991], ["C", "2a", 0.7443, 0.0215, 0.2289], ["C", "2a", 0.7476, 0.1165, 0.6836], ["C", "2a", 0.8269, 0.4555, 0.5711], ["C", "2a", 0.8538, 0.4332, 0.0238], ["C", "2a", 0.9987, 0.2791, 0.0392], ["H", "2a", 0.0199, 0.2454, 0.4573], ["H", "2a", 0.1698, 0.3371, 0.9222], ["H", "2a", 0.1659, 0.3425, 0.1953], ["H", "2a", 0.2327, 0.1297, 0.8409], ["H", "2a", 0.2273, 0.1264, 0.1158], ["H", "2a", 0.226, 0.1902, 0.3473], ["H", "2a", 0.3533, 0.4044, 0.7749], ["H", "2a", 0.5809, 0.1228, 0.2086], ["H", "2a", 0.636, 0.0197, 0.7711], ["H", "2a", 0.721, 0.4649, 0.2637], ["H", "2a", 0.7686, 0.3897, 0.8258], ["H", "2a", 0.7106, 0.335, 0.5619], ["H", "2a", 0.7557, 0.4657, 0.976], ["H", "2a", 1.0248, 0.0636, 0.2433], ["H", "2a", 0.9309, 0.3384, 0.6767], ["H", "2a", 0.9311, 0.0535, 0.5442], ["O", "2a", 0.3166, 0.2689, 0.314], ["O", "2a", 0.4172, 0.4316, 0.3972], ["O", "2a", 0.5943, 0.1123, 0.63], ["O", "2a", 0.9366, 0.2426, 0.7083], ["N", "2a", 0.1261, 0.0653, 0.3961], ["N", "2a", 0.9397, 0.488, 0.6312]], "relaxed_in": "r²SCAN+rVV10", "starting_structure": "a measured one from the Crystallography Open Database"}, "values": {"refractive_index_at_long_wavelengths": 1.69, "electronic_permittivity": 2.87, "refractive_index_at_589_nm": 1.73, "refractive_index_at_589_nm_by_polarisation": {"perpendicular to the bc plane": 1.52, "along b": 1.8, "along c": 1.84}, "birefringence_at_long_wavelengths": 0.284, "birefringence_at_589_nm": 0.312, "abbe_number": 30, "onset_of_direct_absorption_at_1_per_μm_eV": 5.0, "onset_above_band_gap_eV": 0.71, "onset_of_direct_absorption_at_10_per_μm_eV": 5.34, "direct_absorption_at_589_nm_per_μm": 0, "efficiency_of_an_ideal_solar_cell_0.5_μm_thick_by_direct_absorption_percent": 0.0}, "ground_state": {"method": "r²SCAN+rVV10", "program": "dft", "energy_above_hull_meV_per_atom": 164, "magnetic_order": "none"}, "notes_on_the_results": {"notes": ["Every transition is moved up by 1.27 eV, which makes the least direct gap 4.61 eV, as in HSE06. The band gap in HSE06 is 4.29 eV, and without phonons nothing is absorbed between the two.", "The transition across r²SCAN+rVV10's least direct gap, at the zone-boundary point k = (0.5, 0, 0), is weak: its Kane energy 2|p|²/m is 0.01 eV, as a mean over polarisations. Several states lie at each end, and the Kane energy is summed over those at one end. The first transition at that point whose mean Kane energy is 1 eV or more lies 0.91 eV higher.", "Direct absorption that is under 1 per μm, but can still matter in a thick piece, begins at the least direct gap of 4.61 eV.", "Some polarisation reaches 1 per μm at 4.69 eV, and at 5.19 eV all of them do, a spread of 0.50 eV. The first polarisation lies nearly perpendicular to the ab plane and the last at 41° from a, 51° apart. In between, the strongest absorption falls back to 1.0 per μm, at 4.85 eV.", "Up to 12 eV, the mean ε₂, smoothed by 0.1 eV, has peaks of 6.3 at 5.5 eV, 3.7 at 7.0 eV, 3.0 at 8.4 eV and 1.7 at 10.2 eV.", "The remaining notes are on the crystal's structure and ground state.", "The crystal's relaxation moved far from the starting structure.", "Its volume ends 10% smaller and its cell's a ends 6% shorter than in the measured structure from which it began. The calculation leaves out thermal and zero-point expansion."]}, "run_times": {"this_property": ["HSE06 single point with band energies (72 atoms, 15 k-points, bands at 7 k-points): 1.8 min on 16 vCPUs (Intel Xeon).", "r²SCAN+rVV10 single point with independent-particle optics (72 atoms, 24 k-points, 269 bands, k·p interpolation between the k-points): 98 s on 16 vCPUs (Intel Xeon).", "r²SCAN+rVV10 single point with independent-particle optics (72 atoms, 24 k-points, 1 k-point for the optics, 98 empty bands): 54 s on 16 vCPUs (Intel Xeon).", "Together these used 70 vCPU-minutes."]}}